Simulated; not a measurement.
{"formula": "MnPtGeO6", "space_group": "P-31c", "property": "Bader charges", "method": {"name": "r²SCAN+U (U = 1.7 eV on Mn), with Bader's analysis of the density", "program": "our DFT code", "known_error": "In our tests on over 100 crystals, our DFT code's and VASP's mean charges of an element differed by 0.01 e in the median, and by about 0.3 e at most, in perchlorates, where our DFT code's match a calculation with all the electrons."}, "notes": ["A Bader charge is not an oxidation state: in a salt it's usually smaller, and in an alloy it also counts how the atoms share the space.", "Our own script averages the atoms' charges, and gives any maximum of the density on a bond between two like atoms of a non-metal or metalloid to those atoms.", "The values leave out spin–orbit coupling.", "The remaining notes are on the crystal's structure and ground state.", "In our tests on oxides, the gap in r²SCAN with a U missed measured ones by 0.5 eV on average, and was about as often too wide as too narrow.", "r²SCAN+U can choose the wrong magnetic order, or give one to a crystal that really has none."], "caution": "The crystal's structure or ground state is in some doubt; see the notes after the results.", "values": {"mean_charges_e": {"Mn": 2.04, "Pt": 1.7, "Ge": 2.55, "O": -1.05}, "mean_basin_volumes_Å3": {"Mn": 7.2, "Pt": 11.8, "Ge": 5.9, "O": 10.4}}, "structure": {"cell": {"a": 4.908, "c": 8.363}, "sites": [["Mn", "2b", 0, 0, 0], ["Pt", "2c", "1/3", "2/3", 0.25], ["Ge", "2d", "2/3", "1/3", 0.25], ["O", "12i", 0.0167, 0.3438, 0.6247]], "relaxed_in": "r²SCAN+U (U = 1.7 eV on Mn)", "starting_structure": "a calculated one from the Alexandria database"}, "ground_state": {"method": "r²SCAN+U", "program": "our DFT code", "energy_above_hull_meV_per_atom": 117, "magnetic_order": "ferromagnetic", "kind_of_order_is_decided_in_this_method": false}, "notes_on_the_results": {"notes": ["The remaining notes are on the crystal's structure and ground state.", "The magnetic order is undecided, since the lowest states are too close to rank with confidence.", "The gap depends on the order: in r²SCAN+U and on the same k-points, another state, with opposed spins and no net moment, has a gap of 0.38 eV."]}, "run_times": {"this_property": ["Our DFT code, r²SCAN+U single point with Bader charges (18 atoms, 600 k-points, spin-polarised): 30 s on 16 vCPUs (AMD EPYC)."]}}